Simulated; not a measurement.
{"formula": "LaBe13", "space_group": "Fm-3c", "property": "Bader charges", "method": {"name": "r²SCAN, with Bader's analysis of the density", "program": "our DFT code", "known_error": "In our tests on over 100 crystals, our DFT code's and VASP's mean charges of an element differed by 0.01 e in the median, and by about 0.3 e at most, in perchlorates, where our DFT code's match a calculation with all the electrons."}, "notes": ["Sites are numbered by element in the order of the structure's list, and are given only where an element's atoms differ by 0.05 e or more.", "A Bader charge is not an oxidation state: in a salt it's usually smaller, and in an alloy it also counts how the atoms share the space.", "Our own script averages the atoms' charges, and gives any maximum of the density on a bond between two like atoms of a non-metal or metalloid to those atoms.", "Electrons between the atoms, as in an electride, count as an atom's unless the density has a maximum there."], "values": {"mean_charges_e": {"La": 1.34, "Be": -0.1}, "charges_of_unlike_sites_e": {"Be1": -8.08, "Be2": 0.56}, "mean_basin_volumes_Å3": {"La": 20.0, "Be": 9.3}}, "structure": {"cell": {"a": 10.408}, "sites": [["La", "8a", 0.25, 0.25, 0.25], ["Be", "8b", 0, 0, 0], ["Be", "96i", 0, 0.1117, 0.175]], "relaxed_in": "r²SCAN", "starting_structure": "a calculated one from the Materials Project"}, "ground_state": {"method": "r²SCAN", "program": "our DFT code", "energy_above_hull_meV_per_atom": 0, "magnetic_order": "none"}, "run_times": {"this_property": ["Our DFT code, r²SCAN single point with Bader charges (28 atoms, 7×7×7 k-mesh): 5.4 min on 4 vCPUs (AMD EPYC)."]}}